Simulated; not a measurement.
{"formula": "Ag2CdGeS4", "space_group": "Pmn2_1", "property": "Seebeck coefficient against doping and temperature", "of": {"carriers": "electrons"}, "method": {"name": "Boltzmann equation at a constant relaxation time, on r²SCAN's bands with spin–orbit coupling", "program": "The DFT code and BoltzTraP2 26.3.1"}, "notes": ["BoltzTraP2 interpolated the bands from 117 k-points that symmetry leaves distinct, and misses further points near the edges by about 1 meV.", "Each mass is that of one parabolic band with as many electrons and the same conductivity or Seebeck coefficient.", "The values without an axis are for grains of all orientations side by side.", "While one sign of carrier conducts, the coefficient depends on how the relaxation time changes with energy, and not on its length. The second set of values has scattering in proportion to the density of states, which in doped crystals missed measurements by more, nearly always falling short, and sometimes had the wrong sign.", "The highest power factor is sought among the dopings of 10¹⁷ to 10²¹ per cm³ that give the coefficient the carriers' own sign, and leave the Fermi level within 0.5 eV of the gap.", "Doping only moves the Fermi level in the static crystal's bands, which is crude at 10²¹ per cm³. Phonon drag and polarons are left out, and whether the crystal can be so doped or so heated isn't calculated.", "The remaining notes are on the crystal's structure and ground state.", "r²SCAN puts Cu's and Ag's filled d levels too high, so such a compound's gap is typically 0.6 to 1.1 eV too narrow, and can close."], "caution": "Some of these results are doubtful; see the notes after them.", "structure": {"cell": {"a": 7.79, "b": 7.096, "c": 6.656}, "sites": [["Ag", "4b", 0.242, 0.1725, 0], ["Cd", "2a", 0, 0.3583, 0.4812], ["Ge", "2a", 0, 0.6734, 0.9847], ["S", "2a", 0, 0.3809, 0.8657], ["S", "2a", 0, 0.68, 0.319], ["S", "4b", 0.2317, 0.8308, 0.8778]], "relaxed_in": "r²SCAN", "starting_structure": "a calculated one from the Materials Project"}, "values": {"net_doping_per_cm3": [1e+18, 1e+19, 1e+20, 1e+21], "seebeck_coefficient_microvolt_per_K": {"300 K": [-270, -105, -29, null], "600 K": [-362, -178, -58, null], "900 K": [-419, -230, -86, null]}, "seebeck_coefficient_with_scattering_by_density_of_states_microvolt_per_K": {"300 K": [-218, -66, -8, null], "600 K": [-304, -125, -18, null], "900 K": [-356, -168, -31, null]}, "seebeck_coefficient_by_axis_microvolt_per_K": {"a": {"300 K": [-270, -106, -30, null], "600 K": [-363, -180, -61, null], "900 K": [-420, -232, -90, null]}, "b": {"300 K": [-270, -106, -29, null], "600 K": [-363, -178, -58, null], "900 K": [-419, -230, -86, null]}, "c": {"300 K": [-270, -105, -28, null], "600 K": [-361, -177, -55, null], "900 K": [-417, -227, -81, null]}}, "conductivity_over_relaxation_time_1e18_per_ohm_m_s": {"300 K": [0.15, 1.4, 10, null], "600 K": [0.14, 1.3, 10, null], "900 K": [0.13, 1.2, 9.6, null]}, "conductivity_over_relaxation_time_by_axis_1e18_per_ohm_m_s": {"a": {"300 K": [0.16, 1.5, 11, null], "600 K": [0.15, 1.4, 11, null], "900 K": [0.13, 1.3, 10, null]}, "b": {"300 K": [0.15, 1.4, 9.8, null], "600 K": [0.13, 1.3, 9.6, null], "900 K": [0.12, 1.2, 9.2, null]}, "c": {"300 K": [0.15, 1.4, 10, null], "600 K": [0.14, 1.3, 9.7, null], "900 K": [0.13, 1.2, 9.3, null]}}, "undoped_seebeck_coefficient_microvolt_per_K": {"600 K": -658, "900 K": -456}, "undoped_seebeck_coefficient_with_scattering_by_density_of_states_microvolt_per_K": {"600 K": -891, "900 K": -586}, "undoped_seebeck_coefficient_by_axis_microvolt_per_K": {"a": {"600 K": -436, "900 K": -314}, "b": {"600 K": -800, "900 K": -548}, "c": {"600 K": -806, "900 K": -545}}, "undoped_conductivity_over_relaxation_time_1e18_per_ohm_m_s": {"600 K": 0.00015, "900 K": 0.0094}, "undoped_conductivity_over_relaxation_time_by_axis_1e18_per_ohm_m_s": {"a": {"600 K": 0.00018, "900 K": 0.011}, "b": {"600 K": 0.00013, "900 K": 0.0084}, "c": {"600 K": 0.00014, "900 K": 0.0088}}, "undoped_carriers_of_each_sign_per_cm3": {"600 K": 940000000000000.0, "900 K": 6.4e+16}, "fermi_level_above_the_conduction_band_bottom_eV": {"300 K": [-0.01, 0.09, 0.36, null], "600 K": [-0.09, 0.06, 0.35, null], "900 K": [-0.18, 0.01, 0.33, null]}, "conductivity_mass_in_electron_masses": {"300 K": [0.18, 0.2, 0.27, null], "600 K": [0.2, 0.21, 0.28, null], "900 K": [0.22, 0.23, 0.29, null]}, "seebeck_mass_in_electron_masses": {"300 K": [0.17, 0.18, 0.21, null], "600 K": [0.18, 0.18, 0.21, null], "900 K": [0.19, 0.19, 0.22, null]}, "highest_power_factor_over_relaxation_time_1e10_W_per_m_K2_s": {"300 K": 1.6, "600 K": 4.4, "900 K": 7.9}, "doping_at_that_power_factor_per_cm3": {"300 K": 6e+18, "600 K": 2e+19, "900 K": 4e+19}, "seebeck_coefficient_at_that_power_factor_microvolt_per_K": {"300 K": -138, "600 K": -135, "900 K": -138}, "gap_of_these_bands_eV": 1.07}, "ground_state": {"method": "r²SCAN", "program": "dft", "energy_above_hull_meV_per_atom": 0, "magnetic_order": "none"}, "notes_on_the_results": {"notes": ["The bands have a gap of 1.07 eV, against a gap of 1.08 eV without spin–orbit coupling.", "Within 0.3 eV of their bottom, the conduction bands have minima at Γ (one valley).", "The undoped values hang on the gap, and the coefficient above all on the assumption that electrons and holes have the same relaxation time. At 600 and 900 K they hold only for a perfect crystal, since a real one's defects can outnumber so few carriers. At 600 K the coefficient can be tens of μV/K off, since the sums count no state over 18 kT from the Fermi level. At 300 K the gap is too wide for the sums to give them.", "A null Seebeck coefficient at one doping is where the Fermi level would lie over 0.5 eV beyond the gap, which wasn't calculated."], "on_the_method": {"known_error": "In our only tests with gaps over 1 eV in r²SCAN, on three oxides and TiCoSb, whose gaps reach 2.2 eV, it fell short of all 14 measured coefficients, typically by a third."}}, "run_times": {"this_property": ["r²SCAN+SOC single point with band energies, 4 runs (16 atoms, 36 k-points): from 28 s (bands at 4 k-points) to 84 s (bands at 67 k-points) on 16 vCPUs (AMD EPYC), summing to 3.7 min.", "BoltzTraP2, band interpolation and Boltzmann transport (16 atoms, 20 bands, 117 irreducible k-points): 9 s on 4 vCPUs (AMD EPYC).", "BoltzTraP2, band interpolation and search for valleys (16 atoms, 20 bands, 117 irreducible k-points): 6 s on 4 vCPUs (AMD EPYC).", "Together these used 60 vCPU-minutes."]}}